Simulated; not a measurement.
{"subject": "Segregation of C to the coherent interface of Cu(111) with two sheets of h-BN", "series": ["Guests at the coherent interface of Cu(111) with two sheets of h-BN, in which the guest changes", "C at the interfaces of Cu (fcc), in which the other material or the faces that meet changes"], "method": "Plane-wave PAW r²SCAN+rVV10, at a cutoff of 510 eV, with no spin–orbit coupling, zero-point energy or entropy. The periodic cell has 132 sites and one guest for every 0.66 nm² of the interface, 8.7 Å from its images. Its size is fixed, and its second interface, whose atoms are held, is 15.4 Å away across the Cu. The learned potential PET-MAD proposed forms at the interface from 37 starts. r²SCAN+rVV10 relaxed 6 of those forms, mostly the likeliest to be lowest. The perfect crystal, in a cell of 108 sites, was searched likewise. The starts had the guest both on sites and in holes, and an atom that it replaces goes to the perfect crystal. A guest beside a vacancy wasn't tried, and a large one may lie lower there. Nor was it tried on the sites of the BN or inside that, where it may lie lower. Relaxations ran to 0.015 eV/Å, looser than the program's default, on 6 k-points with a Gaussian smearing of 0.25 eV. Each energy is a single point on 37 k-points, at a smearing of 0.15 eV, with a search for lower electronic states, extrapolated to no smearing. In those the program solves a few k-points and interpolates to the rest, which isn't its default, and the search's trials take a coarser mesh. The other cells' meshes are about as dense. The other methods are such single points on r²SCAN+rVV10's lowest structures, scaled to their own volume of Cu: rev-vdW-DF2 (480 eV, lengths × 1.0138) and RPBE+D4 (480 eV, lengths × 0.998). Neighbours are an element's atoms up to 1.25 times as far as its nearest. A segregation energy is a form's energy less that of the guest's lowest form in the perfect crystal, so a negative one means that the interface binds it. Whether the guest would dissolve or precipitate isn't tested.", "known_errors": "In our tests on 6 cases at interfaces, twice the area moved the lowest segregation energy by 0.04 eV on average (8% of the mean size, and at most 0.11 eV), and the change in the work of separation by 0.07 eV on average (8% of the mean size, and at most 0.18 eV). Harder searches on other potentials found a form over 0.05 eV lower, in the bulk or at the interface, in none of 20 random cases, and on the faces in 4 of 20. None of those tests had a compound wire or SiO2. ", "lab_check": "Too few measurements could be compared to pass or fail our segregation energies at interfaces. Against the only one, a loosely measured enthalpy at Al's interface with Al₂O₃, r²SCAN bound the guest too weakly, by 57% of the measured size.", "clean_interface": {"method": "r²SCAN+rVV10", "surface_cells_of_wire_and_partner": [1, 1], "angle_between_their_shortest_lattice_vectors_deg": 0.0, "wire_strain_percent": 0, "partner_principal_strains_percent": [0.7, 0.7], "wire_thickness_A": 15.4, "partner_thickness_A": 6.4, "wire_atoms_in_a_full_layer": 12, "wire_atoms_added_at_the_interface": 0, "wires_outer_layers": [{"atoms": 12, "spacing_from_the_partners_first_layer_A": 3.12}], "pairs_across_the_interface": {"Cu-B": {"shortest_A": 3.44}, "Cu-N": {"shortest_A": 3.13}}, "work_of_separation_J_m2": 0.53, "work_of_parting_one_layer_within_the_wire_J_m2": 3.28, "found_by": "learned potentials' searches over translations and the number of the wire's atoms, with the lowest forms relaxed in r²SCAN+rVV10. The orientation and termination were chosen, and the interface was kept sharp."}, "in_the_perfect_crystal": [{"form": "interstitial", "r²SCAN+rVV10": {"nearest_site_of_the_clean_cell_A": 1.78, "guest_to_neighbours_A": {"Cu": [1.9, 1.9, 1.9, 1.9, 1.9, 1.9]}, "guest_Voronoi_volume_A3": 6.9, "largest_move_of_the_host_A": 0.12, "guest_Bader_charge_e": -1.0, "guest_Hirshfeld_moment_muB": 0.0}, "rev-vdW-DF2": {"guest_Hirshfeld_moment_muB": 0.0}, "RPBE+D4": {"guest_Hirshfeld_moment_muB": 0.0}}, {"form": "in place of Cu", "r²SCAN+rVV10": {"site_without_the_guest": {"neighbours": "12 Cu at a mean 2.52 Å", "Voronoi_volume_A3": 11.3}, "guest_off_that_site_A": 1.48, "guest_to_neighbours_A": {"Cu": [1.89, 1.89, 1.89, 1.89, 2.08]}, "guest_Voronoi_volume_A3": 9.7, "largest_move_of_the_host_A": 0.09, "guest_Bader_charge_e": -0.88, "guest_Hirshfeld_moment_muB": 0.0, "above_the_lowest_eV": 1.06}}], "at_the_interface": [{"form": "interstitial, 2.3 Å from the plane", "such_places_per_nm2": 18.22, "r²SCAN+rVV10": {"nearest_site_of_the_clean_cell_A": 1.61, "guest_to_neighbours_A": {"Cu": [1.87, 1.87, 1.87, 1.98, 1.98, 1.98]}, "guest_Voronoi_volume_A3": 7.2, "largest_move_of_the_host_A": 0.26, "guest_Bader_charge_e": -1.0, "guest_Hirshfeld_moment_muB": 0.0, "segregation_energy_eV": -0.27}, "rev-vdW-DF2": {"guest_Hirshfeld_moment_muB": 0.0}, "RPBE+D4": {"guest_Hirshfeld_moment_muB": 0.0}}, {"form": "interstitial, 4.6 Å from the plane", "such_places_per_nm2": 18.22, "r²SCAN+rVV10": {"nearest_site_of_the_clean_cell_A": 1.75, "guest_to_neighbours_A": {"Cu": [1.9, 1.9, 1.9, 1.9, 1.9, 1.9]}, "guest_Voronoi_volume_A3": 6.9, "largest_move_of_the_host_A": 0.17, "guest_Bader_charge_e": -1.0, "guest_Hirshfeld_moment_muB": 0.0, "segregation_energy_eV": 0.06}}, {"form": "interstitial, 1.1 Å from the plane", "such_places_per_nm2": 54.66, "r²SCAN+rVV10": {"nearest_site_of_the_clean_cell_A": 1.33, "guest_to_neighbours_A": {"Cu": [1.77, 1.77, 1.98, 2.02]}, "guest_Voronoi_volume_A3": 10.1, "largest_move_of_the_host_A": 0.46, "guest_Bader_charge_e": -0.85, "guest_Hirshfeld_moment_muB": 0.0, "segregation_energy_eV": 0.24}}, {"form": "interstitial, 0.4 Å from the plane", "such_places_per_nm2": 18.22, "r²SCAN+rVV10": {"nearest_site_of_the_clean_cell_A": 1.84, "guest_to_neighbours_A": {"B": [1.68], "Cu": [1.87, 1.88, 1.88]}, "guest_Voronoi_volume_A3": 9.7, "largest_move_of_the_host_A": 0.31, "guest_Bader_charge_e": -1.0, "guest_Hirshfeld_moment_muB": 0.0, "segregation_energy_eV": 0.37}}, {"form": "in place of Cu, 2.0 Å from the plane (the roomiest site)", "such_places_per_nm2": 18.22, "r²SCAN+rVV10": {"site_without_the_guest": {"neighbours": "9 Cu at a mean 2.51 Å, 1 N at a mean 3.13 Å and 6 B at a mean 3.85 Å", "Voronoi_volume_A3": 13.8}, "guest_off_that_site_A": 0.85, "guest_to_neighbours_A": {"Cu": [1.93, 2.0, 2.03, 2.08, 2.17]}, "guest_Voronoi_volume_A3": 11.6, "largest_move_of_the_host_A": 0.32, "guest_Bader_charge_e": -0.91, "guest_Hirshfeld_moment_muB": 0.0, "segregation_energy_eV": 0.37}}], "lowest_form": {"segregation_energy_eV": {"r²SCAN+rVV10": -0.27, "rev-vdW-DF2": -0.21, "RPBE+D4": -0.32}, "agreement": "The methods agree on the sign. In r²SCAN+rVV10, rev-vdW-DF2 and RPBE+D4 the interface binds the guest. They span 0.11 eV, or 34% of the largest."}, "cohesion": {"method": "The cell is parted between its two materials by 13 Å of vacuum, with a dipole correction, and relaxed. The change in the work of separation is the guest's energy on the faces less that in its lowest form at the interface (Rice and Wang's measure), so a positive one strengthens it and a negative one embrittles it. This is ideal brittle parting, with no plasticity, and it matters only as far as the guest gathers there. r²SCAN+rVV10 relaxed 9 of the potential's forms on the faces. The two materials stay joined at the cell's second interface.", "lab_check": "This sort missed its lab check, of the sign of a guest's effect on adhesion. With the guest in the lowest form that counted on either face, r²SCAN (in some cases r²SCAN+rVV10) had the right sign in 12 of 13 cases where it lowers a measured adhesion, and in 6 of 11 where it raises one (3 of 11 before we found values on oxides' faces unsound, and stopped counting them). With the guest kept on the wire's face those were 9 of 13 and 9 of 11. Most of the measurements are loose, and a bare face can be far more reactive than a real one.", "with_the_guest_on_the_face_of_the_wire": {"form": "added, 0.7 Å beneath the outermost plane of the face of Cu", "r²SCAN+rVV10": {"guest_to_neighbours_A": {"Cu": [1.87, 1.87, 1.87, 1.98, 1.98, 1.98]}, "guest_Voronoi_volume_A3": 7.2, "largest_move_of_the_host_A": 0.28, "guest_Bader_charge_e": -1.0, "guest_Hirshfeld_moment_muB": 0.0, "change_in_work_function_eV": 0.03, "segregation_energy_eV": -0.29}, "rev-vdW-DF2": {"guest_Hirshfeld_moment_muB": 0.0}, "RPBE+D4": {"guest_Hirshfeld_moment_muB": 0.0}, "change_in_work_of_separation_eV_per_guest": {"r²SCAN+rVV10": -0.02, "rev-vdW-DF2": -0.01, "RPBE+D4": 0.04}, "at_this_coverage": {"r²SCAN+rVV10": {"J_m2": 0.0, "percent_of_the_clean_work": -0.9}}, "agreement": "In r²SCAN+rVV10, rev-vdW-DF2 and RPBE+D4 the value is within 0.05 eV of zero."}, "with_the_guest_on_the_face_of_the_other_material": {"form": "added, 1.7 Å beyond the outermost plane of the face of BN", "r²SCAN+rVV10": {"guest_to_neighbours_A": {"N": [1.68], "B": [2.25, 2.25, 2.25]}, "largest_move_of_the_host_A": 0.05, "guest_Bader_charge_e": -0.2, "guest_Hirshfeld_moment_muB": 1.4, "change_in_work_function_eV": 1.05, "segregation_energy_eV": 3.96}, "rev-vdW-DF2": {"guest_Hirshfeld_moment_muB": 1.38}, "RPBE+D4": {"guest_Hirshfeld_moment_muB": 1.35}, "change_in_work_of_separation_eV_per_guest": {"r²SCAN+rVV10": 4.23, "rev-vdW-DF2": 4.22, "RPBE+D4": 4.02}, "at_this_coverage": {"r²SCAN+rVV10": {"J_m2": 1.03, "percent_of_the_clean_work": 194.2}}, "agreement": "The methods agree on the sign. In r²SCAN+rVV10, rev-vdW-DF2 and RPBE+D4 it raises the work of this parting, which isn't the easiest. They span 0.21 eV, or 5% of the largest."}}, "structure": {"about": "The lowest form at the interface, relaxed in r²SCAN+rVV10, in Å, from the guest outwards. The interface is normal to z.", "cell": [[7.552, 4.36, 0.0], [-7.552, 4.36, 0.0], [-1.259, 0.727, 21.776]], "atoms": "C 0.00 0.00 0.00; Cu -1.42 0.82 0.90; Cu 0.00 -1.64 0.89; Cu 1.42 0.82 0.89; Cu 0.00 1.47 -1.32; Cu -1.27 -0.74 -1.32; Cu 1.28 -0.74 -1.32; Cu 0.00 2.92 0.75; Cu -2.53 -1.46 0.75; Cu 2.53 -1.46 0.75; Cu -2.54 1.47 -1.30; Cu 2.54 1.47 -1.30; Cu 0.00 -2.94 -1.30; Cu 0.00 0.00 -3.39; Cu -3.82 0.75 0.74; Cu 3.82 0.75 0.74; Cu -3.77 -0.72 -1.31; Cu 1.27 3.62 -1.31; Cu -2.50 -2.91 -1.31; Cu 3.77 -0.72 -1.31; Cu 2.51 -2.91 -1.31; N -1.25 0.72 3.86; B -1.25 -0.73 3.86; B 0.01 1.45 3.86; N 0.01 -1.46 3.86; N 1.26 0.72 3.86; B 1.27 -0.73 3.86; Cu -1.26 2.18 -3.36; Cu -2.52 0.00 -3.36; Cu 1.26 2.18 -3.37; Cu -1.26 -2.18 -3.37; Cu 2.52 0.00 -3.36; Cu 1.26 -2.19 -3.36; B -2.51 1.45 3.87; N -2.51 -1.46 3.88; B 0.01 -2.91 3.87; N 0.01 2.91 3.88; B 2.53 1.45 3.87; N 2.52 -1.46 3.88; Cu -4.99 -1.42 0.74; Cu 4.99 -1.43 0.74; B -3.77 -0.73 3.88; B -1.25 3.63 3.88; B -2.51 -2.91 3.88; B 3.78 -0.73 3.88; N -3.77 0.72 3.90; N -2.51 2.91 3.90; N -1.25 -3.64 3.90; N 3.78 0.73 3.90; Cu -3.77 -2.18 -3.35; Cu 3.78 -2.18 -3.35; Cu -1.26 0.73 -5.43; Cu 1.26 0.73 -5.43; Cu 0.00 -1.46 -5.43; Cu -5.03 0.00 -3.36; Cu 5.04 0.00 -3.36; Cu 0.00 2.91 -5.42; Cu -2.52 -1.46 -5.42; Cu 2.52 -1.45 -5.42; Cu -6.29 0.67 0.74; Cu 6.29 0.67 0.74; Cu 6.29 -0.74 -1.31; B -5.03 1.45 3.88; N -5.03 -1.45 3.90; Cu -3.78 0.73 -5.41; Cu 3.78 0.73 -5.41; Cu 1.26 -3.64 -5.41; N 0.01 1.45 7.10; N -1.25 -0.73 7.10; N 1.27 -0.73 7.10; B -1.25 0.72 7.11; B 1.27 0.72 7.11; B 0.01 -1.46 7.11; B -6.29 -0.73 3.88; N -6.29 0.72 3.90; Cu -5.03 -1.45 -5.41; Cu 5.03 -1.45 -5.41; Cu 0.00 1.45 -7.48; Cu -1.26 -0.73 -7.48; Cu 1.26 -0.73 -7.48; N -2.51 1.45 7.10; N 2.52 1.45 7.10; N 0.01 -2.91 7.10; B 0.01 2.90 7.11; B -2.51 -1.46 7.11; B 2.53 -1.46 7.11; Cu -2.52 1.45 -7.47; Cu 2.52 1.45 -7.47; Cu 0.00 -2.91 -7.47; N -1.25 3.63 7.10; N -3.77 -0.73 7.10; N 1.27 3.63 7.10; B -2.51 2.90 7.11; B -3.77 0.72 7.11; N 3.78 -0.73 7.10; B 2.52 2.90 7.11; B 3.78 0.72 7.11; Cu 7.56 -0.01 -3.35; Cu 6.30 0.72 -5.41; Cu -3.77 -0.73 -7.47; Cu 1.26 3.63 -7.47; Cu 3.78 -0.73 -7.47; Cu 2.52 -2.91 -7.47; N -5.03 1.45 7.10; N 5.04 1.45 7.10; Cu 5.04 1.45 -7.47; B -6.29 0.72 7.11; Cu 0.01 -0.01 -9.52; B 6.30 0.72 7.11; Cu 6.29 -0.73 -7.47; Cu -1.25 2.17 -9.52; Cu -2.51 0.00 -9.52; Cu 1.27 2.17 -9.52; Cu -1.25 -2.19 -9.52; Cu 2.53 0.00 -9.52; Cu 1.27 -2.19 -9.52; Cu 0.01 1.45 10.23; Cu -1.25 -0.73 10.23; Cu 1.27 -0.73 10.23; Cu -3.77 -2.18 -9.52; Cu 3.78 -2.18 -9.52; Cu -2.51 1.45 10.23; Cu 2.52 1.45 10.23; Cu 0.01 -2.91 10.23; Cu -5.03 -0.01 -9.52; Cu 5.04 -0.01 -9.52; Cu -1.25 3.63 10.23; Cu -3.77 -0.73 10.23; Cu 1.27 3.63 10.23; Cu 3.78 -0.73 10.23; Cu -5.03 1.45 10.23; Cu 5.04 1.45 10.23; Cu 7.56 -0.01 -9.52"}, "run_times": ["r²SCAN+rVV10 stresses of the perfect crystal, for its lattice, in the DFT code (1 atoms): 5 s on 16 vCPUs (AMD EPYC).", "relaxations with the learned potential PET-MAD, which propose the guest's sites, 4 runs (108 to 132 atoms): 128 to 275 s each on 16 vCPUs (AMD EPYC, Intel Xeon).", "r²SCAN+rVV10 relaxation, 24 runs (108 to 133 atoms): 99 to 1,184 s each on 8 vCPUs (AMD EPYC, Intel Xeon).", "r²SCAN+rVV10 single point, with a search for lower electronic states, in the DFT code, 9 runs (108 to 133 atoms): 557 to 1,053 s each on 16 vCPUs (AMD EPYC, Intel Xeon).", "rev-vdW-DF2 stresses of the perfect crystal, for its lattice, in the DFT code (1 atoms): 6 s on 16 vCPUs (AMD EPYC).", "rev-vdW-DF2 single point, with a search for lower electronic states, in the DFT code, 2 runs (108 to 109 atoms): 297 to 472 s each on 16 vCPUs (AMD EPYC, Intel Xeon).", "RPBE+D4 stresses of the perfect crystal, for its lattice, in the DFT code (1 atoms): 6 s on 16 vCPUs (AMD EPYC).", "RPBE+D4 single point, with a search for lower electronic states, in the DFT code, 2 runs (108 to 109 atoms): 388 to 714 s each on 16 vCPUs (Intel Xeon).", "rev-vdW-DF2 single point, with a search for lower electronic states, in the DFT code, 5 runs (132 to 133 atoms): 23 to 66 s each on one H100.", "RPBE+D4 single point, with a search for lower electronic states, in the DFT code, 5 runs (132 to 133 atoms): 21 to 36 s each on one H100.", "r²SCAN+rVV10 single point, with a search for lower electronic states, in the DFT code, 3 runs (132 to 133 atoms): 52 to 70 s each on one H100.", "r²SCAN+rVV10 relaxation (133 atoms): 50 s on one H100."]}